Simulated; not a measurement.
{"step": "MoF6* + Zn* → MoF5* + ZnF*", "covered_by": "Zn*, 16 in the cell, or 14.3 a nm²", "face": "Mo(110)", "about": "Part of a network of reactions for the thermal atomic layer deposition of Mo on itself. The slab was cut from the crystal at rev-vdW-DF2's lattice (a = 3.149 Å), and is 6.7 Å thick, with its lowest 50% of atoms held. In rev-vdW-DF2's tests of this slab with Cl, CO and an adatom, a finer k-mesh than the energies' moved an energy of adsorption by up to 0.03 eV (1.5%), a wider cell (where the site was the same) by 0.02 eV (0.8%), and more held layers by 0.02 eV (0.9%), where the percentages are of those energies' mean size. ", "method": "Plane-wave PAW DFT in our DFT code. rev-vdW-DF2 made the structures and vibrations, from starts that learned potentials proposed, and r²SCAN+rVV10, optB88-vdW and RPBE are single points on those structures. optB88-vdW is close kin to rev-vdW-DF2, so their agreement shows little. RPBE has no dispersion, so it binds large fragments too weakly, to the slab and to each other. A star marks what is adsorbed. Energies are electronic, with no zero-point energy unless they say so. PET-MAD ran with D3 dispersion. The slab is Mo64, with its lowest 32 atoms held, in a cell of 1.12 nm² by 27.5 Å, with a dipole correction. Its k-mesh is 2×2 shifted for structures and 3×3 for energies, which are extrapolated from a Gaussian smearing of 0.2 eV. Each energy had a search for lower electronic states. rev-vdW-DF2's also tested for a magnet, and the other methods have spin only where it found one. In a bond or a structure the slab's atoms are marked (s) and the layer's (l), and z is from the slab's highest atom under the layer alone. Atoms count as bonded within 1.22 times the sum of their covalent radii plus 0.1 Å, and hollows of different stacking aren't told apart. Wavenumbers are with the slab held still, so by the reduced mass the stretch of a bond to one of its atoms is too low, by up to about half where that atom is much the lighter. The layer is held still too, so the stretch of a heavy atom's bond to one of its light atoms can be several times too low. The layer serves as the surface. Its atoms stay near their places in the lowest arrangement found in which all touch the slab, and none of the slab's moves by over about 1.8 Å. Each energy is taken against that layer alone. Whatever the equation names is added to the whole layer. Whether such a layer would form, or last at a process's temperature, isn't tested here. Each reactant and product is at its lowest found, in a cell of its own with the whole layer. But MoF6* was sought by landing the free molecule, so a lower form may lie behind a barrier. A path may pass through such a form, and the values still count from the given one.", "the_layer_alone_in_rev-vdW-DF2": {"copies_by_their_bonds": {"Zn to 4 Mo": 16}, "contacts_of_bonding_length_between_copies": {"Zn–Zn": 32}}, "search": "The learned potential PET-MAD began 18 scans and 40 guesses with the bonds half made, and refined the lowest. DFT tried 3 of its lowest paths, and a lower one may exist. Moves between sites are taken to be faster than the step.", "known_errors": ["Against 15 barriers of small molecules on Ru, Rh, Ir and NiAl, derived from measurements (three are those of functionals that match molecular beams, one of them RPBE), the mean absolute error was 0.41 eV (46% of the mean size) in rev-vdW-DF2, 0.50 (55%) in r²SCAN+rVV10, 0.35 (39%) in optB88-vdW and 0.16 (18%) in RPBE. On average rev-vdW-DF2 put the 7 from the gas 0.56 eV (77%) too low, the 5 splittings on the surface 0.29 eV (31%) too low and the 3 recombinations 0.28 eV (22%) too high. In rev-vdW-DF2, 29 differences between them of over 0.2 eV (0.87 on average) were 58% off, and 86% had the right sign. So rev-vdW-DF2 missed our pass mark (0.2 eV and 25%, with differences under 50% off and 85% right in sign). RPBE met it. Trends between faces are barely tested. No measured case had a halogen, a precursor or a large ligand, or was on Mo or a silicide.", "In all 26 whole reactions that were checked against tabulated enthalpies (of metal halides, carbonyls and RuO₄), all four methods put the way from the gaseous precursor to the film too far uphill, by a mean 1.6 to 1.9 eV a molecule (47% to 57% of the mean size). Their spread doesn't show this error, and how it's shared among the steps is unknown.", "That check is of clean faces. Among spectators only two values were checked, water's binding among O on Ru and CO's barrier to burning among O on Rh (with 0.44 of a layer, against the measured 0.5), and the mean absolute error was 0.18 eV (20% of the mean size) in rev-vdW-DF2, 0.33 (37%) in r²SCAN+rVV10, 0.18 (21%) in optB88-vdW and 0.27 (30%) in RPBE. These are too few for a pass.", "A lower arrangement may exist. A fragment that is no step's reactant has seldom had such a start.", "Of 161 random states and tops on covered faces, a search twice as long from another seed found one lower by over 0.1 eV for 29 (18%), by 1.12 eV at most, and only a higher one for 25. It found one for 1 of the 2 that had none.", "In 14 random cases with no spin in the narrower cells, VASP's r²SCAN+rVV10 gave the saddles' heights over their two ends within 0.008 eV of this program's on average (1.0% of their mean size), and 0.04 eV at worst."], "outcome": "The top is a saddle that was converged on DFT's forces, with a negative curvature along its mode. DFT relaxations from its two sides gave the structures before and after it. Those could stop at 0.05 eV/Å, so either may be a shelf and no true minimum. It's the highest point of a path of several stages, not all of which DFT followed.", "top_above_the_reactants_eV": {"covered": {"rev-vdW-DF2": 0.37, "r²SCAN+rVV10": 0.03, "optB88-vdW": 0.35, "RPBE": 0.56, "range": "0.53 eV, 162% of their mean size (0.34 eV without RPBE)"}}, "rates": {"about": "By transition-state theory, at kT/h over the highest in free energy of the top and the two sides, with no tunnelling, diffusion or count of equivalent paths. Where two fragments meet, a constant is per site, and is to be multiplied by both coverages. The adsorbate's atoms vibrate harmonically on a rigid slab, with imaginary modes and those under 50 cm⁻¹ raised to that, which understates the entropy of what is loosely bound. They leave out the layer's own vibrations and the entropy of its arrangements. The products apart have no energy here, so no rise to them is counted.", "°C": [200, 300, 400], "forward": {"rev-vdW-DF2_zero_point_change_to_the_top_eV": 0.0, "rev-vdW-DF2_prefactor_over_the_top_at_300_°C_per_s": "3.6e+11", "log10_rate_constant_per_s": {"rev-vdW-DF2": [7.7, 8.3, 8.8], "r²SCAN+rVV10": [11.2, 11.3, 11.3], "optB88-vdW": [7.9, 8.5, 9.0], "RPBE": [5.6, 6.7, 7.4], "range": [5.6, 4.6, 3.9], "range_without_RPBE": [3.5, 3.0, 2.5]}}}, "in_rev-vdW-DF2": {"apart": {"MoF6*": "F to 1 Zn (×3)", "Zn*": "Zn to 4 Zn", "MoF5*": "Mo to 2 Zn; F to 1 Zn (×4)"}, "along_the_path": {"before": {"eV_against_the_top_on_the_structures_mesh": -0.62, "parting_Mo1–F2_Å": 2.04, "forming_F2–Zn8_Å": 2.54, "bonded": "F to 1 Zn (×3); Zn to 2 Zn"}, "top": {"eV_against_the_top_on_the_structures_mesh": 0.0, "parting_Mo1–F2_Å": 2.62, "forming_F2–Zn8_Å": 2.11, "bonded": "Mo to 1 Zn; F to 1 Zn (×3); Zn to 3 Zn"}, "after": {"eV_against_the_top_on_the_structures_mesh": -0.34, "parting_Mo1–F2_Å": 3.84, "forming_F2–Zn8_Å": 2.01, "bonded": "Mo to 1 Zn; F to 1 Zn (×3); Zn to 3 Zn"}}, "at_the_top": {"bonds_to_the_slab_Å": {"Mo1–Zn(l)": [2.94], "F2–Zn(l)": [2.06], "F5–Zn(l)": [2.02], "F7–Zn(l)": [2.0], "Zn8–Zn(l)": [2.46, 2.65, 2.85]}, "own_bonds_Å": {"Mo1–F3": 1.86, "Mo1–F4": 2.01, "Mo1–F5": 2.03, "Mo1–F6": 1.86, "Mo1–F7": 2.1, "Mo1–Zn8": 3.1, "F2–Zn8": 2.11, "F4–Zn8": 2.0}, "bader_charge_e": -1.27, "bader_charges_e": {"Mo1": 2.19, "F2": -0.76, "F3": -0.55, "F4": -0.67, "F5": -0.71, "F6": -0.58, "F7": -0.73, "Zn8": 0.54}, "work_function_eV": {"the_layer_alone": 4.59, "with_it": 5.62}, "moment_of_the_cell_μB": 1.92, "wavenumbers_cm-1": "86i 30 47 53 62 73 93 106 135 149 157 163 183 215 252 291 305 311 339 365 400 455 636 641", "structure_Å": "Mo1 0.00 0.00 4.95; F2 -2.31 -0.85 4.05; F3 1.31 0.22 6.25; F4 -0.53 -1.77 5.76; F5 0.84 1.67 4.14; F6 -1.38 1.05 5.63; F7 1.66 -0.99 4.11; Zn8 -1.30 -2.70 4.17; Zn(l) -0.46 -0.85 2.17; Zn(l) -3.25 -0.94 2.23; Zn(l) 1.34 1.73 2.18; Zn(l) 2.31 -0.95 2.22; Zn(l) 0.28 -3.52 2.20; Zn(l) -2.42 -3.69 2.22"}}, "notes": ["The equation's Zn* is a further atom on the whole layer, which is often bound more weakly than the layer's own, and its coverage isn't the layer's. Handing the same piece to the layer's own atoms is another step, the plain splitting.", "MoF6* is taken as it lands from the gas, with no full bond from its Mo to the slab. A form with one may be much lower, and may be the one in which it lands on another face.", "The clean face's top is no saddle."], "doubts": ["Some of these results are doubtful; see the notes after them."], "notes_on_the_results": {"doubts": ["In rev-vdW-DF2 4 of 5 starts of MoF5* on the clean face didn't stay as they were. The lowest of those became MoF4* + F*, 0.76 eV below the given state, which may be short-lived.", "On PET-MAD 55 of 64 starts of MoF5* on the clean face broke up, so it may split as it lands. Its state is only the lowest that stayed whole.", "The new bond has already formed in the minimum before this top. DFT didn't follow the way there, so the barrier may be too low."]}, "run_times": ["a search for a fragment's layers with the learned potential PET-MAD (89 atoms): 1,170 s on 16 vCPUs (AMD EPYC).", "anneals by molecular dynamics, and relaxations with a learned potential, and not DFT (80 atoms): 114 s on one shared H100.", "relaxations with a learned potential, and not DFT (80 atoms): 1 s on one shared H100.", "rev-vdW-DF2 relaxation of a slab in our DFT code, 2 runs (80 atoms): 41 to 90 s each on 16 vCPUs (AMD EPYC).", "rev-vdW-DF2 single point on a slab in our DFT code, with a search for lower electronic states, 4 runs (80 to 88 atoms): 30 to 565 s each on 16 vCPUs (AMD EPYC).", "a search for a fragment's poses with the learned potential PET-MAD (87 atoms): 652 s on 16 vCPUs (AMD EPYC).", "a search for a step's saddles with the learned potential PET-MAD (88 atoms): 1,279 s on 16 vCPUs (Intel Xeon).", "rev-vdW-DF2 search for a saddle and its ends in our DFT code, with the learned potential PET-MAD choosing the steps (88 atoms): 23,901 s on 16 vCPUs (Intel Xeon).", "r²SCAN+rVV10 single point on a slab in our DFT code, with a search for lower electronic states, 2 runs (80 to 88 atoms): 274 to 475 s each on 16 vCPUs (AMD EPYC, Intel Xeon).", "optB88-vdW single point on a slab in our DFT code, with a search for lower electronic states, 2 runs (80 to 88 atoms): 66 to 414 s each on 16 vCPUs (AMD EPYC).", "RPBE single point on a slab in our DFT code, with a search for lower electronic states, 2 runs (80 to 88 atoms): 69 to 429 s each on 16 vCPUs (AMD EPYC).", "rev-vdW-DF2 force constants of an adsorbate by finite differences in our DFT code, 2 runs (88 atoms): 1,191 to 2,113 s each on 16 vCPUs (AMD EPYC, Intel Xeon)."]}